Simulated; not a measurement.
{"formula": "Cr2IrC", "space_group": "P6_3/mmc", "property": "orbital make-up of the electronic states", "method": {"name": "r²SCAN, with Löwdin's projections of the states", "program": "our DFT code", "known_error": "In our tests on 61 crystals, our DFT code and VASP agreed within 0.05 eV on a centre and 1 point on a share nine times in ten, but another choice of orbitals often changes a share by 10 to 60% of itself, and typically moves a centre by 0.1 eV, or by 0.3 for an early metal's d and 0.7 for a metal's p."}, "notes": ["Our DFT code projects the states on free atoms' orbitals, made orthogonal by Löwdin's method, and our own script averages over energy, so counts and shares are approximate.", "A shell's centre is the mean energy of the middle 80% of its filled states, over all its element's atoms, and its marks are the means around their 10% and 90% points. Its count includes its share of the bonds, so a formally empty shell has one too.", "Energies are from the Fermi level, and states are counted down to −12 eV, or −17 for Cr 3d and C 2p. A shell may have gaps between its marks, so its centre is a mean and needn't be a level. Weight in a distant band can pull a mark far out, and the centre too.", "Densities of states are of both spins, and are converged to about 5%, except beside narrow peaks and in dips. Those at the Fermi level are averaged over about 0.1 eV, so beside a steep edge they take in its tail.", "The rest of the states lies in shells that aren't named, such as most elements' outer s, or in no orbital, as between the atoms. Most metals' empty p shells aren't projected on, so their neighbours' counts and shares take in part of that weight.", "These states are calculated without spin–orbit coupling, which would split Ir 5d.", "The remaining notes are on the crystal's structure and ground state.", "r²SCAN puts the magnetic metals Cr, Fe and Co too low in energy beside many of their compounds, so one that has been made can seem unstable, most of all where that element is among its competing phases.", "r²SCAN can give a metal moments that are too large, or that the real one lacks, and can choose the wrong order."], "caution": "The crystal's structure or ground state is in some doubt; see the notes after the results.", "values": {"filled_shells": {"Cr 3d": {"electrons_per_atom": 5.0, "centre_eV": -2.81, "lower_mark_eV": -6.6, "upper_mark_eV": -0.5}, "Ir 5d": {"electrons_per_atom": 7.9, "centre_eV": -3.51, "lower_mark_eV": -5.7, "upper_mark_eV": -1.1}, "C 2p": {"electrons_per_atom": 3.3, "centre_eV": -4.93, "lower_mark_eV": -6.8, "upper_mark_eV": -2.4}}, "states_at_the_fermi_level_per_eV_per_atom": 0.66, "mean_states_per_eV_per_atom_in_ranges_from_the_fermi_level": {"−1.5 to 0 eV": 0.79, "−0.3 to 0 eV": 0.75, "0 to 0.3 eV": 0.68, "0 to 1.5 eV": 0.8}, "shares_at_the_fermi_level_percent": {"Cr 3d": 65, "Ir 5d": 23, "C 2p": 7, "the rest": 4}, "states_at_the_fermi_level_per_eV_per_atom_of_its_element": {"Cr 3d": 0.86, "Ir 5d": 0.62, "C 2p": 0.18}}, "structure": {"cell": {"a": 2.791, "c": 13.106}, "sites": [["Cr", "4f", "1/3", "2/3", 0.588], ["Ir", "2c", "1/3", "2/3", 0.25], ["C", "2a", 0, 0, 0]], "relaxed_in": "r²SCAN", "starting_structure": "a calculated one, made by putting other elements into a structure from the Materials Project or the Crystallography Open Database and relaxing it with the learned potential PET-OMat"}, "ground_state": {"method": "r²SCAN", "program": "our DFT code", "energy_above_hull_meV_per_atom": 63, "magnetic_order": "antiferromagnetic"}, "notes_on_the_results": {"notes": ["Within 1.5 eV of the Fermi level the density of states, per eV and atom and averaged over about 0.1 eV, is highest (0.98) at +0.65 eV. Within 1.5 eV of the Fermi level it is lowest (0.65) at +0.30 eV.", "The remaining notes are on the crystal's structure and ground state.", "In its magnetic order, a distortion shifts atoms by up to 0.04 Å, which is averaged out in the structure that is given."]}, "run_times": {"this_property": ["Our DFT code, r²SCAN single point with density of states (16 atoms, 312 k-points, 1,610-point k-mesh for the density of states, spin-polarised): 51 s on 16 vCPUs (AMD EPYC)."]}}